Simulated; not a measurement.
{"formula": "InCrWO6", "space_group": "P-31c", "property": "band gap and magnetic moments under pressure", "method": {"name": "r²SCAN+U (U = 1 eV on Cr and 3 eV on W), from cells of slightly less and more volume with the shape and atoms relaxed, at 0 K", "program": "dft", "known_error": "In our tests of r²SCAN on nine mostly stiff crystals without moments, the gap's dE/d ln V was on average 1.0 eV from the measured one and its dE/dP 7 meV per GPa, though a soft crystal's error per GPa can be many times that, and those tests say nothing of a magnet's slopes."}, "notes": ["The slopes leave out spin–orbit coupling, which can change them.", "The remaining notes are on the crystal's structure and ground state.", "In our tests on oxides, the gap in r²SCAN with a U missed measured ones by 0.5 eV on average, and was about as often too wide as too narrow.", "r²SCAN+U can choose the wrong magnetic order, or give one to a crystal that really has none."], "caution": "Some of these results are doubtful; see the notes after them.", "values": {"gap_slope_with_pressure_meV_per_GPa": 0.0, "gap_slope_with_log_volume_eV": 0.0, "least_direct_gap_slope_with_log_volume_eV": 0.01, "log_moment_slope_with_log_volume": 0.12, "hydrostatic_bulk_modulus_GPa": 179}, "structure": {"cell": {"a": 5.061, "c": 9.218}, "sites": [["In", "2b", 0, 0, 0], ["Cr", "2c", "1/3", "2/3", 0.25], ["W", "2d", "2/3", "1/3", 0.25], ["O", "12i", 0.0097, 0.358, 0.6356]], "relaxed_in": "r²SCAN+U (U = 1 eV on Cr and 3 eV on W)", "starting_structure": "a calculated one from the Alexandria database"}, "ground_state": {"method": "r²SCAN+U", "program": "dft", "energy_above_hull_meV_per_atom": 10, "band_gap_eV": 2.1, "band_gap_with_spin_orbit_eV": 2.07, "magnetic_order": "antiferromagnetic"}, "notes_on_the_results": {"notes": ["With 2% less and more volume (steps of 0.02 in ln V), and the shape and atoms relaxed, in the same magnetic order, the pressure changes by +3.75 and −3.41 GPa, which is a bulk modulus of 179 GPa. Each 1% of volume changes a by 0.23% and c by 0.54%.", "The r²SCAN+U gap changes by −3 meV when squeezed and by −3 meV when stretched, so dE/d ln V is 0.00 eV and dE/dP is 0.0 meV per GPa. The two sides differ, so that slope is rough.", "The least direct gap changes by −3 meV when squeezed and by −3 meV when stretched, so its dE/d ln V is 0.01 eV and its dE/dP is 0.0 meV per GPa. The two sides differ, so that slope is rough.", "The integral of the spin density's size, which is 0.35 μB per atom, changes by −0.23% when squeezed and by +0.23% when stretched, so d ln m/d ln V is 0.12.", "A slope of under 1 eV in the volume is within the method's error, so even its sign is unsure."]}, "run_times": {"this_property": ["r²SCAN+U relaxation in a fixed cell, 5 runs (18 atoms, 256 k-points, spin-polarised): from 21 s (2 steps) to 40 s (4 steps) on 16 vCPUs (AMD EPYC), summing to 2.5 min.", "r²SCAN+U single point with band energies, 3 runs (18 atoms, 256 k-points, bands at 29 k-points, spin-polarised): 21 to 24 s each on 16 vCPUs (AMD EPYC), summing to 67 s.", "Together these used 58 vCPU-minutes."]}}